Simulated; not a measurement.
{"formula": "MgZnSe2", "space_group": "R3m", "property": "surface energy and band edges", "of": {"face": "(0 1 -1 8)", "terminations": ["MgZnSe2, with MgZnSe2 at 2.05 Å beneath it as cut", "MgZnSe2, with MgZnSe2 at 2.05 Å beneath it as cut"]}, "method": {"name": "r²SCAN+rVV10 on a slab, with HSE06 for the band edges that are marked so", "program": "dft", "known_error": "In our tests on ten faces, ionisation energies were on average 0.4 eV off in HSE06 and 0.8 in r²SCAN, and up to 1.1 and 1.7 too low (MgO), and seven faces' affinities 0.3 and 0.4 eV off on average, and up to 0.9 and 1.2; the surface energy is untested."}, "notes": ["The cut breaks 4.2 Mg–Se (2.53 to 2.57 Å) and 4.2 Zn–Se (2.44 to 2.48 Å) bonds per nm², for the two new faces together.", "The slab's two sides end in the same planes, but their atoms may lie differently, so its energy and stress are their means, and any pair of numbers has one for each.", "The slab is bare and stoichiometric. A learned potential (PET-OMat) chose its cut and starting positions, from which r²SCAN+rVV10 relaxed it, with its middle held. A reconstruction may have been missed.", "The remaining notes are on the crystal's structure and ground state.", "The gap in r²SCAN+rVV10 is typically 20 to 30% too narrow, by our tests."], "caution": "The crystal's structure or ground state is in some doubt; see the notes after the results.", "structure": {"cell": {"a": 4.084, "c": 20.106}, "sites": [["Mg", "3a", 0, 0, 0], ["Zn", "3a", 0, 0, 0.5001], ["Se", "3a", 0, 0, 0.1279], ["Se", "3a", 0, 0, 0.6216]], "relaxed_in": "r²SCAN+rVV10", "starting_structure": "a calculated one from the Alexandria database", "slab": {"atoms": 40, "thickness_A": 20.5, "surface_cell": {"a": 4.08, "b": 11.57, "gamma": 90.0}}}, "values": {"mean_surface_energy_J_per_m2": 0.57, "ionisation_energy_eV": [6.24, 6.26], "electron_affinity_eV": [4.01, 4.03], "ionisation_energy_hse06_eV": [6.57, 6.59], "electron_affinity_hse06_eV": [3.8, 3.82], "mean_tensile_surface_stress_averaged_over_directions_N_per_m": 0.3, "outer_atoms_move_out_from_slab_middle_A": [{"Se": {"least": 0.07, "greatest": 0.22}, "Mg": -0.32, "Zn": -0.55}, {"Se": {"least": 0.05, "greatest": 0.24}, "Mg": -0.41, "Zn": -0.57}]}, "ground_state": {"method": "r²SCAN+rVV10", "program": "dft", "energy_above_hull_meV_per_atom": 32, "magnetic_order": "none"}, "notes_on_the_results": {"notes": ["The remaining notes are on the crystal's structure and ground state.", "Another structure of this formula, one from Alexandria in space group Pna2_1, lies 8 meV per atom below the crystal."]}, "run_times": {"this_property": ["The learned potential PET-OMat, first guess at the structure, which DFT may not use (4 atoms): 12 s on 4 vCPUs (Intel Xeon).", "The learned potential PET-OMat, screening and relaxations of candidate slabs, 4 runs (at most 128 atoms): from 29 s (1 face) to 2.5 min (12 faces) on 16 vCPUs, summing to 5.3 min.", "r²SCAN+rVV10 relaxation in a fixed cell, 6 runs (cell with vacuum): from 19 s (40 atoms, 4 k-points, 5 steps) to 1.8 min (56 atoms, 4 k-points, 8 steps) on 16 vCPUs, summing to 5.3 min.", "r²SCAN+rVV10 single point, 13 runs (cell with vacuum): from 10 s (40 atoms, 4 k-points) to 2.7 min (32 atoms, 84 k-points) on 16 vCPUs, summing to 11 min.", "r²SCAN+rVV10 single point, 7 runs: from 11 s (4 atoms, 120 k-points) to 3.0 min (4 atoms, 2,100 k-points) on 4 vCPUs (Intel Xeon), summing to 6.1 min.", "r²SCAN+rVV10 single point with band energies, 3 runs (cell with vacuum): from 63 s (40 atoms, 9 k-points, bands at 20 k-points) to 80 s (56 atoms, 9 k-points, bands at 20 k-points) on 16 vCPUs, summing to 3.5 min.", "r²SCAN+rVV10 single point with band energies, 2 runs (4 atoms, bands at 1 k-point): 5 s (64 k-points) and 6 s (108 k-points) on 4 vCPUs (Intel Xeon).", "HSE06 single point, 4 runs: from 18 s (4 atoms, 108 k-points) to 2.1 min (40 atoms, 4 k-points, cell with vacuum) on 16 vCPUs, summing to 5.0 min.", "Together these used 8.6 vCPU-hours.", "These runs were for 5 cuts of its faces together."]}}